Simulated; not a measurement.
{"formula": "Ba5PtAs2O", "space_group": "Cmc2_1", "property": "effective masses", "method": {"name": "r²SCAN+rVV10 without spin–orbit coupling or phonons, as the bare bands' conductivity masses, averaged over each edge's carriers at 300 K", "program": "The DFT code and BoltzTraP2 26.3.1", "known_error": "In our tests against HSE06 with spin–orbit coupling, r²SCAN's mean masses were 8% off for the electrons of 12 semiconductors and 13% off for the holes of nine, which were mostly too light."}, "notes": ["A carrier's mass is the harmonic mean over directions.", "The distance to the next band is the least at one k-point, among the states within 0.1 eV of the edge.", "Spin–orbit coupling on its heavy atoms can change the masses markedly.", "Coordinates of k are in the reciprocal axes of the conventional cell."], "caution": "The crystal's structure or ground state is in some doubt; see the notes after the results.", "structure": {"cell": {"a": 4.739, "b": 18.629, "c": 13.113}, "sites": [["Ba", "4a", 0, 0.0175, 0], ["Ba", "4a", 0, 0.1491, 0.2494], ["Ba", "4a", 0, 0.1649, 0.613], ["Ba", "4a", 0, 0.2158, 0.9266], ["Ba", "4a", 0, 0.4814, 0.2399], ["Pt", "4a", 0, 0.3128, 0.2735], ["As", "4a", 0, 0.3596, 0.569], ["As", "4a", 0, 0.3926, 0.9347], ["O", "4a", 0, 0.0278, 0.6741]], "relaxed_in": "r²SCAN+rVV10", "starting_structure": "a calculated one from the Alexandria database"}, "values": {"electron_mass_mₑ": 1.1, "electron_masses_by_direction_mₑ": {"along a": 0.75, "along c": 0.79, "along b": 4.1}, "electron_density_of_states_mass_mₑ": 3.5, "effective_density_of_conduction_states_at_300_K_per_cm3": 1.6e+20, "conduction_bottom_at": "near k = (0, 0.67, 0.33)", "distance_to_the_next_conduction_band_eV": 0.0, "hole_mass_mₑ": 0.82, "hole_masses_by_direction_mₑ": {"along c": 0.66, "along b": 0.9, "along a": 0.97}, "hole_density_of_states_mass_mₑ": 1.3, "effective_density_of_valence_states_at_300_K_per_cm3": 3.7e+19, "valence_top_at": "near k = (0, 1, 0.3)", "distance_to_the_next_valence_band_eV": 0.02}, "ground_state": {"method": "r²SCAN+rVV10", "program": "dft", "energy_above_hull_meV_per_atom": 52, "magnetic_order": "none"}, "notes_on_the_results": {"notes": ["The remaining notes are on the crystal's structure and ground state.", "In our tests on compounds of Rh, Ir, Pd, Pt or Au with oxygen or a halogen, so narrow a gap in r²SCAN+rVV10 was typically 45 to 65% narrower than HSE06's, which may itself be too wide."]}, "run_times": {"this_property": ["r²SCAN+rVV10 single point with band energies, 6 runs (18 atoms, 20 k-points): from 18 s (bands at 28 k-points) to 2.0 min (bands at 320 k-points) on 16 vCPUs (AMD EPYC), summing to 7.8 min.", "r²SCAN+rVV10 single point with band energies (18 atoms, 20 k-points, bands at 2 k-points): 28 s on 4 vCPUs (AMD EPYC).", "BoltzTraP2, band interpolation and Boltzmann transport (18 atoms, 8 bands, 668 irreducible k-points): 15 s on 4 vCPUs (AMD EPYC).", "Together these used 2.1 vCPU-hours."]}}